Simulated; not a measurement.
{"formula": "KVBr2F4", "space_group": "C2/m", "property": "spin–orbit splittings at the band edges", "method": {"name": "r²SCAN with spin–orbit coupling", "program": "dft", "known_error": "In our tests on 11 semiconductors with no atom heavier than tellurium, r²SCAN's split-off energies were typically 5% under the measured ones (in Carrier and Wei, arXiv:cond-mat/0403409), while its gaps are usually too narrow, and its spin splittings have had only one test against measurement (Sakano et al., arXiv:1205.3005)."}, "notes": ["The bands, and so the gap, were made self-consistent with spin–orbit coupling, with no atom moved.", "The crystal has an inversion, which with time reversal keeps every level twofold, so no band's spins are split.", "Coordinates of k are in the reciprocal axes of the conventional cell."], "caution": "The crystal's structure or ground state is in some doubt; see the notes after the results.", "values": {"r²SCAN_gap_without_the_coupling_eV": 1.04, "r²SCAN_gap_with_the_coupling_eV": 1.01, "valence_top_at": "zone-boundary point k = (0, 0, 0.5)", "conduction_bottom_at": "zone-boundary point k = (0, 0, 0.5)", "valence_spin_splitting_meV": 0, "valence_spin_splitting_coefficient_α_eV_Å": 0, "conduction_spin_splitting_meV": 0, "conduction_spin_splitting_coefficient_α_eV_Å": 0}, "structure": {"cell": {"a": 10.761, "b": 5.866, "c": 5.652, "beta": 118.41}, "sites": [["K", "2a", 0, 0, 0], ["V", "2d", 0, 0.5, 0.5], ["Br", "4i", 0.3296, 0, 0.6669], ["F", "8j", 0.0984, 0.2837, 0.7384]], "relaxed_in": "r²SCAN+rVV10", "starting_structure": "a calculated one, made by putting other elements into a structure from the Materials Project or the Crystallography Open Database and relaxing it with the learned potential PET-OMat"}, "ground_state": {"method": "r²SCAN+rVV10", "program": "dft", "energy_above_hull_meV_per_atom": 100, "magnetic_order": "none"}, "notes_on_the_results": {"notes": ["Without the coupling, neither edge is a threefold level that lies clear of the other bands, so no split-off energy is given.", "The remaining notes are on the crystal's structure and ground state.", "The crystal's strongest bonds, judged by their lengths, formed layers before its relaxation, and now form a three-dimensional network.", "At its size, the gap in r²SCAN+rVV10 is typically 20 to 40% too narrow, by our tests, and can be under half the real one."]}, "run_times": {"this_property": ["r²SCAN single point, 2 runs (8 atoms): 8 s (60 k-points) and 19 s (245 k-points) on 4 vCPUs (Intel Xeon).", "r²SCAN single point with band energies, 2 runs (8 atoms, 60 k-points): 10 s (bands at 21 k-points) and 18 s (bands at 113 k-points) on 4 vCPUs (Intel Xeon).", "r²SCAN+SOC single point with band energies (8 atoms, 60 k-points, with a search for the band edges over many further k-points): 11 s on 16 vCPUs (Intel Xeon).", "Together these used 6.6 vCPU-minutes."]}}